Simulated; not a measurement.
{"formula": "CrGe", "space_group": "P2_13", "property": "electric field gradients and quadrupole couplings", "method": {"name": "r²SCAN", "program": "dft", "known_error": "In our tests on 74 crystals, none a known magnet or with a U, 83 quadrupole couplings lay typically 10% from the measured ones, but small ones can be far off, and in four salts with nearly degenerate d orbitals Fe's Mössbauer splittings were mostly 1.6 to 3 times too large."}, "notes": ["The gradients are for atoms at rest. Vzz is the tensor's principal value of largest size. A coupling is the size of eQVzz/h, for the isotope's tabulated quadrupole moment Q (Stone, IAEA, INDC(NDS)-0833, 2021).", "The gradients are those of the magnetic state, whose order, uneven filling of the orbitals or slight distortion can give a site a gradient or an asymmetry that the structure's symmetry forbids. Where it makes a site's atoms differ, the largest is given. An NQR line leaves out the hyperfine field of that order, which would split it.", "The remaining notes are on the crystal's structure and ground state.", "r²SCAN puts the magnetic metals Cr, Fe and Co too low in energy beside many of their compounds, so one that has been made can seem unstable, most of all where that element is among its competing phases.", "A non-collinear magnetic order, of which none was calculated, may be lower.", "r²SCAN can give a metal moments that are too large, or that the real one lacks, and can choose the wrong order.", "r²SCAN's large moments on Cr made several metals' volumes over 5% too large in our tests."], "caution": "Some of these results are doubtful; see the notes after them.", "values": {"sites": {"Cr": {"Vzz_1e21_V_per_m2": 0.87, "asymmetry": 0.27, "Vzz_axis": "at 55° to its shortest bond (to Ge)", "isotope": "53Cr", "quadrupole_coupling_size_MHz": 3.15, "highest_NQR_line_MHz": 1.6}, "Ge": {"Vzz_1e21_V_per_m2": -8.94, "asymmetry": 0.44, "isotope": "73Ge", "quadrupole_coupling_size_MHz": 42.4, "highest_NQR_line_MHz": 6.95}}}, "structure": {"cell": {"a": 4.895}, "sites": [["Cr", "4a", 0.1128, 0.1128, 0.1128], ["Ge", "4a", 0.404, 0.404, 0.404]], "relaxed_in": "r²SCAN", "starting_structure": "a calculated one from the Materials Project"}, "ground_state": {"method": "r²SCAN", "program": "dft", "energy_above_hull_meV_per_atom": 69, "magnetic_order": "antiferromagnetic"}, "notes_on_the_results": {"notes": ["By Löwdin's projections, Cr's d orbitals hold 5.13 electrons, and dxy + dx²−y² − (dxz + dyz)/2 − dz² is +0.05, with z along the axis of Vzz. These counts move charge from anions to cations, so they compare only between sites with like neighbours, and to about 0.03 electron. A positive imbalance makes Vzz more positive, but uneven p orbitals, which aren't counted, often outweigh it.", "At Ge, a coarser mesh of k-points may change the gradient by up to a quarter, or by 0.04 × 10²¹ V/m² where it is small.", "The remaining notes are on the crystal's structure and ground state.", "In its magnetic order, a distortion strains the crystal by up to 0.4% and shifts atoms by up to 0.07 Å, which is averaged out in the structure that is given."]}, "run_times": {"this_property": ["r²SCAN single point with electric field gradients, 2 runs (8 atoms, spin-polarised): 70 s (1,458 k-points) and 2.6 min (3,380 k-points) on 16 vCPUs (AMD EPYC).", "r²SCAN single point (8 atoms, 864 k-points, spin-polarised): 71 s on 16 vCPUs (AMD EPYC).", "Together these used 79 vCPU-minutes."]}}